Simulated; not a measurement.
{"material": "amorphous HfO₂ on 3C-SiC", "family": "amorphous insulators on silicon, germanium and other cubic channels", "design": {"channel": "3C-SiC", "host": "Hf", "guest": "Hf", "share": 0.1, "nitrogen": 0}, "what": "one periodic stack of amorphous HfO₂ and 3C-SiC(001), with two interfaces", "formula": "Hf26C60O72Si70", "method": "A stack is periodic, with two abrupt interfaces on 3C-SiC(001), and has no native oxide, interlayer, hydrogen or fixed charge. Both of the channel's faces end in Si. The insulator has just enough extra anions to take the electrons of the faces' cut bonds. The insulator was melted and quenched between the faces by the learned potential PET-MAD, with every mass set to 25 u, under restraints that keep the channel whole, its back bonds free of anions, the anions apart and the film unpolarised. Then r²SCAN relaxed it for up to about eight steps at one k-point, with the channel's inner planes held, and lined up the two sides by the potentials at their atoms. The insulator's edges are medians over 6 cells of the glass alone, which PET-MAD quenched and r²SCAN relaxed. They are from PBE0 with 1/ε∞ of exact exchange, in one snapshot of PET-MAD's zero-point and 300 K vibrations. The channel's edges are HSE06's at r²SCAN's lattice, with the valence edge raised as spin–orbit coupling raises r²SCAN's. The code is our DFT code, but for the channel's lattice and spin–orbit shift and the glass's ε∞, which are VASP's.", "check_against_measurements": {"summary": "This method failed its check, against internal photoemission from one group on 12 channels and photoemission from seven groups on silicon. Between channels, a change in the insulator's conduction edge over the channel's valence edge was 0.68 eV off (root mean square), where 0.5 was allowed and predicting no change gives 0.70. A change of insulator was 0.69 eV off for electrons, against 0.64, and 0.87 for holes, against 0.92. Without silica, both were about twice as far off as predicting no change. Against internal photoemission, the conduction edges of insulators other than silica lay 0.5 eV too low on silicon, on average, and 0.5 eV too high on germanium. Barriers for holes were 0.7 eV too high on average, and Al₂O₃'s and HfO₂'s on silicon 0.9 to 2.3 eV too high. Nine of the alloy channels weren't compared, SiGe among them. The channel's gap, which the barrier for electrons subtracts, is unchecked, as are the density, the permittivity and the bonds.", "properties": {}}, "caveats": ["The potential feels no long-range field, and it sets where the ions near the interface end up, and so the interface's dipole. Melting eight pairs again in r²SCAN moved their mean barriers by up to 0.7 eV, and the standard errors leave that out.", "A stack has a gap if r²SCAN gives it over 0.3 eV at its one k-point. The others are averaged in, and the mean is unsound if they are the majority.", "By our own rule, a cell is partly crystallised if its cations' strongest Bragg peak is over half a perfect crystal's. Glassy ones have 0.15 to 0.4 of it, and some lie between.", "The hybrid's gaps of these glasses can miss those of real films by about 2 eV either way. Silica's is 9.9 eV against a measured 8.9 (Afanas'ev and Stesmans, 2000)."], "this_stack": {"electron_barrier_ev": 2.323, "hole_barrier_ev": 1.687, "r2scan_gap_at_one_k_point_ev": 2.65}, "mean_of_all_stacks": {"electron_barrier_ev": 2.367, "hole_barrier_ev": 1.643, "percent_with_a_gap": 100.0}, "partly_crystallised": false, "strongest_bragg_peak_of_the_cations": 0.402, "mean_atom_of_the_channel_faces": {"bonds_to_insulator_anions": 2.0, "bonds_to_insulator_cations": 0.0, "bonds_along_the_face": 0.0, "share_with_under_four_bonds": 0.0}, "largest_force_left_ev_angstrom": 0.08, "quench_ps": 14.1, "structure_from_learned_potential": {"lattice_angstrom": [[8.708, 4.354, 0.0], [-4.354, 8.708, 0.0], [0.0, 0.0, 29.632]], "sites_fractional": [["Si", 0.0103, 0.0036, 0.4375], ["Si", 0.3044, 0.1017, 0.4384], ["Si", 0.1571, 0.3953, 0.4422], ["Si", 0.5279, 0.4988, 0.4482], ["Si", 0.3642, 0.8047, 0.4492], ["Si", 0.7278, 0.9079, 0.4436], ["Si", 0.595, 0.1999, 0.4395], ["Si", 0.8797, 0.2928, 0.4371], ["Si", 0.8075, 0.6026, 0.4379], ["Si", 0.0851, 0.6941, 0.437], ["C", 0.2438, 0.254, 0.4063], ["C", 0.3478, 0.9476, 0.4049], ["C", 0.4477, 0.6517, 0.4135], ["C", 0.5495, 0.3533, 0.4049], ["C", 0.6512, 0.0472, 0.4056], ["C", 0.754, 0.7557, 0.4045], ["C", 0.8456, 0.4488, 0.402], ["C", 0.9485, 0.1483, 0.4021], ["C", 0.0503, 0.8507, 0.4022], ["C", 0.1399, 0.5449, 0.4028], ["Si", 0.0987, 0.2007, 0.3666], ["Si", 0.2008, 0.8992, 0.3664], ["Si", 0.2994, 0.5976, 0.3702], ["Si", 0.3978, 0.3038, 0.3686], ["Si", 0.501, 0.9966, 0.3683], ["Si", 0.5978, 0.703, 0.3705], ["Si", 0.6963, 0.4002, 0.3665], ["Si", 0.7979, 0.0979, 0.3665], ["Si", 0.8996, 0.8016, 0.3662], ["Si", 0.9952, 0.4977, 0.3656], ["C", 0.15, 0.05, 0.3306], ["C", 0.45, 0.15, 0.3306], ["C", 0.35, 0.45, 0.3306], ["C", 0.65, 0.55, 0.3306], ["C", 0.55, 0.85, 0.3306], ["C", 0.85, 0.95, 0.3306], ["C", 0.75, 0.25, 0.3306], ["C", 0.05, 0.35, 0.3306], ["C", 0.95, 0.65, 0.3306], ["C", 0.25, 0.75, 0.3306], ["Si", 0.0, 0.0, 0.2939], ["Si", 0.3, 0.1, 0.2939], ["Si", 0.2, 0.4, 0.2939], ["Si", 0.5, 0.5, 0.2939], ["Si", 0.4, 0.8, 0.2939], ["Si", 0.7, 0.9, 0.2939], ["Si", 0.6, 0.2, 0.2939], ["Si", 0.9, 0.3, 0.2939], ["Si", 0.8, 0.6, 0.2939], ["Si", 0.1, 0.7, 0.2939], ["C", 0.25, 0.25, 0.2571], ["C", 0.35, 0.95, 0.2571], ["C", 0.45, 0.65, 0.2571], ["C", 0.55, 0.35, 0.2571], ["C", 0.65, 0.05, 0.2571], ["C", 0.75, 0.75, 0.2571], ["C", 0.85, 0.45, 0.2571], ["C", 0.95, 0.15, 0.2571], ["C", 0.05, 0.85, 0.2571], ["C", 0.15, 0.55, 0.2571], ["Si", 0.1, 0.2, 0.2204], ["Si", 0.2, 0.9, 0.2204], ["Si", 0.3, 0.6, 0.2204], ["Si", 0.4, 0.3, 0.2204], ["Si", 0.5, 1.0, 0.2204], ["Si", 0.6, 0.7, 0.2204], ["Si", 0.7, 0.4, 0.2204], ["Si", 0.8, 0.1, 0.2204], ["Si", 0.9, 0.8, 0.2204], ["Si", 1.0, 0.5, 0.2204], ["C", 0.15, 0.05, 0.1837], ["C", 0.45, 0.15, 0.1837], ["C", 0.35, 0.45, 0.1837], ["C", 0.65, 0.55, 0.1837], ["C", 0.55, 0.85, 0.1837], ["C", 0.85, 0.95, 0.1837], ["C", 0.75, 0.25, 0.1837], ["C", 0.05, 0.35, 0.1837], ["C", 0.95, 0.65, 0.1837], ["C", 0.25, 0.75, 0.1837], ["Si", 0.0, 0.0, 0.1469], ["Si", 0.3, 0.1, 0.1469], ["Si", 0.2, 0.4, 0.1469], ["Si", 0.5, 0.5, 0.1469], ["Si", 0.4, 0.8, 0.1469], ["Si", 0.7, 0.9, 0.1469], ["Si", 0.6, 0.2, 0.1469], ["Si", 0.9, 0.3, 0.1469], ["Si", 0.8, 0.6, 0.1469], ["Si", 0.1, 0.7, 0.1469], ["C", 0.25, 0.25, 0.1102], ["C", 0.35, 0.95, 0.1102], ["C", 0.45, 0.65, 0.1102], ["C", 0.55, 0.35, 0.1102], ["C", 0.65, 0.05, 0.1102], ["C", 0.75, 0.75, 0.1102], ["C", 0.85, 0.45, 0.1102], ["C", 0.95, 0.15, 0.1102], ["C", 0.05, 0.85, 0.1102], ["C", 0.15, 0.55, 0.1102], ["Si", 0.1021, 0.2001, 0.0712], ["Si", 0.2018, 0.8962, 0.0756], ["Si", 0.3009, 0.5985, 0.0752], ["Si", 0.3967, 0.2985, 0.0729], ["Si", 0.4984, 0.9993, 0.0741], ["Si", 0.6024, 0.6985, 0.0738], ["Si", 0.7041, 0.4014, 0.0722], ["Si", 0.8009, 0.1014, 0.0743], ["Si", 0.8984, 0.801, 0.0753], ["Si", 0.9972, 0.4989, 0.0711], ["C", 0.1533, 0.041, 0.0388], ["C", 0.4427, 0.1466, 0.0344], ["C", 0.3517, 0.4522, 0.0379], ["C", 0.6563, 0.5517, 0.0342], ["C", 0.5511, 0.8495, 0.0387], ["C", 0.8488, 0.9503, 0.0393], ["C", 0.7531, 0.249, 0.0356], ["C", 0.0502, 0.3488, 0.0282], ["C", 0.9462, 0.6561, 0.0379], ["C", 0.2517, 0.7469, 0.0393], ["Si", 0.0034, 0.9868, 0.0046], ["Si", 0.2996, 0.0605, 0.9989], ["Si", 0.2053, 0.4332, 0.9971], ["Si", 0.5026, 0.4959, 0.0012], ["Si", 0.4062, 0.7833, 0.004], ["Si", 0.6967, 0.9124, 0.0034], ["Si", 0.5982, 0.1997, 0.0031], ["Si", 0.8966, 0.2675, 0.9912], ["Si", 0.7998, 0.6307, 0.9972], ["Si", 0.0971, 0.7092, 0.0042], ["O", 0.7865, 0.5937, 0.7796], ["O", 0.8036, 0.4105, 0.6936], ["O", 0.6245, 0.6251, 0.7095], ["Hf", 0.6594, 0.7689, 0.7576], ["O", 0.7626, 0.1203, 0.8588], ["O", 0.2709, 0.5339, 0.8244], ["Hf", 0.3532, 0.8389, 0.683], ["O", 0.5039, 0.8925, 0.7295], ["O", 0.3845, 0.8886, 0.4976], ["O", 0.7415, 0.7766, 0.9749], ["O", 0.2965, 0.3875, 0.9539], ["O", 0.0155, 0.6511, 0.7365], ["O", 0.5592, 0.3462, 0.9739], ["O", 0.5452, 0.303, 0.8393], ["Hf", 0.6354, 0.4448, 0.8021], ["Hf", 0.5503, 0.8742, 0.5479], ["Hf", 0.922, 0.4577, 0.7465], ["O", 0.9495, 0.9761, 0.6439], ["O", 0.3952, 0.0377, 0.6655], ["O", 0.0157, 0.0414, 0.5517], ["O", 0.7238, 0.8533, 0.5935], ["Hf", 0.8729, 0.4236, 0.6253], ["Hf", 0.4563, 0.0993, 0.8277], ["O", 0.3865, 0.4842, 0.6706], ["O", 0.3617, 0.9191, 0.9757], ["O", 0.7979, 0.3102, 0.7797], ["O", 0.5349, 0.353, 0.7491], ["O", 0.0149, 0.3329, 0.4655], ["O", 0.9558, 0.1173, 0.9754], ["Hf", 0.7127, 0.7311, 0.6479], ["Hf", 0.2072, 0.9714, 0.5404], ["O", 0.3145, 0.6875, 0.7363], ["O", 0.1806, 0.9291, 0.7133], ["Hf", 0.8537, 0.0422, 0.59], ["O", 0.7403, 0.2453, 0.4658], ["Hf", 0.1471, 0.0162, 0.7741], ["O", 0.8017, 0.856, 0.8018], ["O", 0.102, 0.3586, 0.8863], ["Hf", 0.328, 0.3707, 0.5363], ["O", 0.1589, 0.0469, 0.468], ["Hf", 0.6691, 0.2538, 0.8952], ["O", 0.5139, 0.6761, 0.5528], ["Hf", 0.4609, 0.1451, 0.6052], ["Hf", 0.154, 0.365, 0.8167], ["O", 0.5648, 0.227, 0.6673], ["O", 0.0511, 0.8485, 0.9767], ["Hf", 0.9906, 0.8474, 0.6916], ["O", 0.4728, 0.3552, 0.5882], ["O", 0.0643, 0.4633, 0.6553], ["Hf", 0.8292, 0.1044, 0.7944], ["O", 0.4744, 0.1537, 0.9], ["O", 0.4536, 0.6422, 0.9761], ["Hf", 0.4991, 0.1129, 0.7215], ["Hf", 0.9273, 0.4858, 0.8943], ["O", 0.4889, 0.7426, 0.6414], ["O", 0.9557, 0.9965, 0.7473], ["O", 0.3396, 0.1198, 0.7636], ["O", 0.8322, 0.3053, 0.941], ["O", 0.9865, 0.4862, 0.8171], ["O", 0.034, 0.1712, 0.8042], ["Hf", 0.0893, 0.6373, 0.5979], ["O", 0.8616, 0.5517, 0.9551], ["O", 0.2184, 0.4525, 0.4879], ["O", 0.1365, 0.7959, 0.562], ["O", 0.9161, 0.6918, 0.6438], ["O", 0.476, 0.4238, 0.4935], ["O", 0.7438, 0.4346, 0.8675], ["O", 0.3989, 0.9043, 0.8266], ["O", 0.2924, 0.1777, 0.5557], ["O", 0.224, 0.1209, 0.9546], ["O", 0.2765, 0.2001, 0.841], ["O", 0.9485, 0.5179, 0.5726], ["O", 0.447, 0.1522, 0.4654], ["O", 0.2645, 0.5252, 0.5797], ["Hf", 0.2802, 0.2448, 0.9084], ["O", 0.6215, 0.0775, 0.5732], ["Hf", 0.3367, 0.7131, 0.8022], ["O", 0.2159, 0.7403, 0.4665], ["O", 0.6188, 0.084, 0.7783], ["O", 0.1859, 0.7177, 0.6586], ["Hf", 0.9534, 0.7138, 0.8103], ["Hf", 0.4592, 0.5651, 0.6032], ["O", 0.3793, 0.9528, 0.5818], ["O", 0.7767, 0.8377, 0.7038], ["O", 0.1422, 0.576, 0.9749], ["Hf", 0.2036, 0.5381, 0.6988], ["O", 0.95, 0.6773, 0.8746], ["O", 0.8763, 0.9593, 0.4666], ["O", 0.9474, 0.6488, 0.4656], ["O", 0.8473, 0.2365, 0.6082], ["O", 0.1337, 0.8299, 0.8056], ["Hf", 0.5855, 0.428, 0.6892], ["O", 0.6685, 0.5262, 0.6268], ["O", 0.6755, 0.5588, 0.4673], ["O", 0.1289, 0.3974, 0.7463], ["O", 0.5347, 0.6415, 0.8011], ["O", 0.6507, 0.0581, 0.9754], ["O", 0.6437, 0.8743, 0.4881]]}, "structure_after_r2scan": {"lattice_angstrom": [[8.708, 4.354, 0.0], [-4.354, 8.708, 0.0], [0.0, 0.0, 29.632]], "sites_fractional": [["Si", 0.0119, 0.0041, 0.4372], ["Si", 0.3056, 0.1026, 0.4376], ["Si", 0.1596, 0.3957, 0.4423], ["Si", 0.529, 0.5001, 0.4474], ["Si", 0.3663, 0.8059, 0.4493], ["Si", 0.7293, 0.9094, 0.443], ["Si", 0.5969, 0.2008, 0.4387], ["Si", 0.8816, 0.2939, 0.4366], ["Si", 0.8087, 0.6034, 0.4373], ["Si", 0.087, 0.6948, 0.4368], ["C", 0.2448, 0.2549, 0.4059], ["C", 0.349, 0.9479, 0.4047], ["C", 0.4487, 0.6526, 0.4133], ["C", 0.5501, 0.354, 0.4045], ["C", 0.6524, 0.0478, 0.4051], ["C", 0.7548, 0.7565, 0.4043], ["C", 0.8465, 0.4494, 0.4017], ["C", 0.9498, 0.1488, 0.4019], ["C", 0.0517, 0.8512, 0.4021], ["C", 0.1414, 0.5452, 0.4029], ["Si", 0.0994, 0.2013, 0.3667], ["Si", 0.2017, 0.8993, 0.3665], ["Si", 0.3, 0.5983, 0.3703], ["Si", 0.3986, 0.304, 0.3686], ["Si", 0.5016, 0.9968, 0.3683], ["Si", 0.5986, 0.7031, 0.3705], ["Si", 0.6971, 0.4007, 0.3665], ["Si", 0.7991, 0.0982, 0.3666], ["Si", 0.9005, 0.8021, 0.3663], ["Si", 0.9965, 0.498, 0.3657], ["C", 0.15, 0.05, 0.3306], ["C", 0.45, 0.15, 0.3306], ["C", 0.35, 0.45, 0.3306], ["C", 0.65, 0.55, 0.3306], ["C", 0.55, 0.85, 0.3306], ["C", 0.85, 0.95, 0.3306], ["C", 0.75, 0.25, 0.3306], ["C", 0.05, 0.35, 0.3306], ["C", 0.95, 0.65, 0.3306], ["C", 0.25, 0.75, 0.3306], ["Si", 0.0, 0.0, 0.2939], ["Si", 0.3, 0.1, 0.2939], ["Si", 0.2, 0.4, 0.2939], ["Si", 0.5, 0.5, 0.2939], ["Si", 0.4, 0.8, 0.2939], ["Si", 0.7, 0.9, 0.2939], ["Si", 0.6, 0.2, 0.2939], ["Si", 0.9, 0.3, 0.2939], ["Si", 0.8, 0.6, 0.2939], ["Si", 0.1, 0.7, 0.2939], ["C", 0.25, 0.25, 0.2571], ["C", 0.35, 0.95, 0.2571], ["C", 0.45, 0.65, 0.2571], ["C", 0.55, 0.35, 0.2571], ["C", 0.65, 0.05, 0.2571], ["C", 0.75, 0.75, 0.2571], ["C", 0.85, 0.45, 0.2571], ["C", 0.95, 0.15, 0.2571], ["C", 0.05, 0.85, 0.2571], ["C", 0.15, 0.55, 0.2571], ["Si", 0.1, 0.2, 0.2204], ["Si", 0.2, 0.9, 0.2204], ["Si", 0.3, 0.6, 0.2204], ["Si", 0.4, 0.3, 0.2204], ["Si", 0.5, 1.0, 0.2204], ["Si", 0.6, 0.7, 0.2204], ["Si", 0.7, 0.4, 0.2204], ["Si", 0.8, 0.1, 0.2204], ["Si", 0.9, 0.8, 0.2204], ["Si", 1.0, 0.5, 0.2204], ["C", 0.15, 0.05, 0.1837], ["C", 0.45, 0.15, 0.1837], ["C", 0.35, 0.45, 0.1837], ["C", 0.65, 0.55, 0.1837], ["C", 0.55, 0.85, 0.1837], ["C", 0.85, 0.95, 0.1837], ["C", 0.75, 0.25, 0.1837], ["C", 0.05, 0.35, 0.1837], ["C", 0.95, 0.65, 0.1837], ["C", 0.25, 0.75, 0.1837], ["Si", 0.0, 0.0, 0.1469], ["Si", 0.3, 0.1, 0.1469], ["Si", 0.2, 0.4, 0.1469], ["Si", 0.5, 0.5, 0.1469], ["Si", 0.4, 0.8, 0.1469], ["Si", 0.7, 0.9, 0.1469], ["Si", 0.6, 0.2, 0.1469], ["Si", 0.9, 0.3, 0.1469], ["Si", 0.8, 0.6, 0.1469], ["Si", 0.1, 0.7, 0.1469], ["C", 0.25, 0.25, 0.1102], ["C", 0.35, 0.95, 0.1102], ["C", 0.45, 0.65, 0.1102], ["C", 0.55, 0.35, 0.1102], ["C", 0.65, 0.05, 0.1102], ["C", 0.75, 0.75, 0.1102], ["C", 0.85, 0.45, 0.1102], ["C", 0.95, 0.15, 0.1102], ["C", 0.05, 0.85, 0.1102], ["C", 0.15, 0.55, 0.1102], ["Si", 0.1024, 0.1995, 0.0711], ["Si", 0.202, 0.8963, 0.0752], ["Si", 0.3009, 0.5986, 0.075], ["Si", 0.397, 0.2988, 0.0728], ["Si", 0.4983, 0.9992, 0.0738], ["Si", 0.6027, 0.6986, 0.0736], ["Si", 0.7043, 0.4012, 0.072], ["Si", 0.8013, 0.1012, 0.0741], ["Si", 0.8985, 0.8008, 0.075], ["Si", 0.9978, 0.4994, 0.0711], ["C", 0.1539, 0.0411, 0.0381], ["C", 0.443, 0.147, 0.0342], ["C", 0.3522, 0.4524, 0.0378], ["C", 0.6569, 0.5517, 0.0339], ["C", 0.551, 0.8495, 0.0385], ["C", 0.8493, 0.9502, 0.0391], ["C", 0.754, 0.2489, 0.0355], ["C", 0.0515, 0.3489, 0.0283], ["C", 0.9468, 0.656, 0.0376], ["C", 0.2518, 0.7464, 0.0388], ["Si", 0.0036, 0.9865, 0.0042], ["Si", 0.3006, 0.0608, 0.9983], ["Si", 0.2061, 0.433, 0.9971], ["Si", 0.503, 0.4964, 0.0009], ["Si", 0.4066, 0.7834, 0.0037], ["Si", 0.6969, 0.9121, 0.0034], ["Si", 0.5992, 0.1995, 0.0029], ["Si", 0.9003, 0.2678, 0.9919], ["Si", 0.8003, 0.6315, 0.9967], ["Si", 0.0974, 0.7089, 0.0038], ["O", 0.8055, 0.6058, 0.779], ["O", 0.8211, 0.4216, 0.6941], ["O", 0.6414, 0.6383, 0.7092], ["Hf", 0.6785, 0.781, 0.7578], ["O", 0.7746, 0.1314, 0.8588], ["O", 0.29, 0.5427, 0.824], ["Hf", 0.3721, 0.849, 0.6829], ["O", 0.5248, 0.9041, 0.728], ["O", 0.3882, 0.8879, 0.498], ["O", 0.7407, 0.7772, 0.9747], ["O", 0.2992, 0.388, 0.9542], ["O", 0.0355, 0.6619, 0.7366], ["O", 0.5609, 0.3472, 0.9736], ["O", 0.56, 0.3164, 0.8393], ["Hf", 0.6547, 0.4571, 0.803], ["Hf", 0.5628, 0.8812, 0.5488], ["Hf", 0.9402, 0.4683, 0.7468], ["O", 0.9692, 0.9836, 0.6438], ["O", 0.4119, 0.0476, 0.665], ["O", 0.0271, 0.0511, 0.5513], ["O", 0.7392, 0.8628, 0.5937], ["Hf", 0.891, 0.4332, 0.6261], ["Hf", 0.4762, 0.1119, 0.8269], ["O", 0.4043, 0.4956, 0.6707], ["O", 0.3622, 0.9185, 0.9752], ["O", 0.8171, 0.3212, 0.78], ["O", 0.556, 0.3675, 0.7497], ["O", 0.0164, 0.3341, 0.4649], ["O", 0.9585, 0.1178, 0.975], ["Hf", 0.7303, 0.741, 0.6485], ["Hf", 0.2204, 0.981, 0.5405], ["O", 0.335, 0.6986, 0.737], ["O", 0.2007, 0.9405, 0.7138], ["Hf", 0.8695, 0.0511, 0.5908], ["O", 0.7419, 0.2463, 0.4648], ["Hf", 0.1681, 0.0264, 0.7745], ["O", 0.8223, 0.8672, 0.8017], ["O", 0.1158, 0.3655, 0.8856], ["Hf", 0.3338, 0.3795, 0.5373], ["O", 0.1613, 0.0479, 0.4673], ["Hf", 0.6825, 0.2656, 0.8955], ["O", 0.5335, 0.6825, 0.5528], ["Hf", 0.4754, 0.1558, 0.6051], ["Hf", 0.1709, 0.3746, 0.817], ["O", 0.5797, 0.2398, 0.6667], ["O", 0.0514, 0.8482, 0.9762], ["Hf", 0.0095, 0.8579, 0.6926], ["O", 0.4864, 0.3639, 0.5871], ["O", 0.0836, 0.4736, 0.6558], ["Hf", 0.8483, 0.1153, 0.7953], ["O", 0.489, 0.1632, 0.8992], ["O", 0.4537, 0.6423, 0.9756], ["Hf", 0.5179, 0.1221, 0.7206], ["Hf", 0.9444, 0.4973, 0.8947], ["O", 0.5058, 0.7533, 0.6406], ["O", 0.9768, 0.0069, 0.7474], ["O", 0.3598, 0.1327, 0.7627], ["O", 0.8401, 0.3098, 0.9417], ["O", 0.0049, 0.4979, 0.8169], ["O", 0.0518, 0.1811, 0.8041], ["Hf", 0.1052, 0.6475, 0.5991], ["O", 0.8627, 0.5577, 0.9535], ["O", 0.2209, 0.4501, 0.4883], ["O", 0.1499, 0.8082, 0.5639], ["O", 0.9327, 0.7005, 0.6444], ["O", 0.4774, 0.427, 0.4929], ["O", 0.7632, 0.444, 0.867], ["O", 0.418, 0.9171, 0.8248], ["O", 0.3024, 0.1865, 0.5566], ["O", 0.231, 0.122, 0.9529], ["O", 0.2929, 0.2074, 0.8403], ["O", 0.9671, 0.5262, 0.5733], ["O", 0.4489, 0.1525, 0.4642], ["O", 0.2805, 0.5385, 0.5799], ["Hf", 0.2928, 0.2472, 0.9083], ["O", 0.6357, 0.087, 0.5736], ["Hf", 0.3552, 0.7229, 0.8028], ["O", 0.2181, 0.7406, 0.4661], ["O", 0.6388, 0.095, 0.7772], ["O", 0.2033, 0.728, 0.6595], ["Hf", 0.973, 0.7239, 0.8106], ["Hf", 0.4777, 0.5724, 0.6031], ["O", 0.3941, 0.9627, 0.5816], ["O", 0.7961, 0.8482, 0.7041], ["O", 0.1414, 0.5751, 0.974], ["Hf", 0.222, 0.5487, 0.6998], ["O", 0.969, 0.6875, 0.8749], ["O", 0.878, 0.9599, 0.4659], ["O", 0.9485, 0.6494, 0.4646], ["O", 0.8665, 0.2452, 0.6097], ["O", 0.1531, 0.8383, 0.8054], ["Hf", 0.6035, 0.4397, 0.6899], ["O", 0.6866, 0.5353, 0.6268], ["O", 0.6766, 0.5598, 0.4664], ["O", 0.1463, 0.4063, 0.7465], ["O", 0.5538, 0.6533, 0.8008], ["O", 0.651, 0.0569, 0.9757], ["O", 0.6454, 0.8797, 0.4878]]}, "definitions": "The barrier for holes is the channel's valence edge less the insulator's, and that for electrons is the insulator's conduction edge less the channel's. By our own rule, the glass's valence edge passes over one filled level for every 20 anions, which in oxides usually puts it 0.2 to 0.7 eV under the highest, and with nitrogen can put it further. Its conduction edge passes over up to as many empty levels that are spread over fewer than ten atoms.", "run_times": ["r²SCAN and HSE06 on the channel's crystal in our DFT code (8 atoms): 9 s on 16 vCPUs (AMD EPYC).", "melt, quench and vibrations of the glass with PET-MAD, 6 runs (99 atoms): 858 to 1,550 s each on 4 vCPUs (AMD EPYC, Intel Xeon).", "r²SCAN relaxation of the glass in our DFT code, 6 runs (99 atoms): 121 to 575 s each on 16 vCPUs (AMD EPYC, Intel Xeon).", "levels of the glass in our DFT code, once with HSE06 and twice with dielectric-dependent PBE0, 6 runs (99 atoms): 457 to 883 s each on 16 vCPUs (AMD EPYC, Intel Xeon).", "melt and quench of the insulator on the channel with PET-MAD, 10 runs (228 atoms): 994 to 1,746 s each on 16 vCPUs (AMD EPYC).", "r²SCAN relaxation of the stack in our DFT code, 10 runs (228 atoms): 122 to 511 s each on 16 vCPUs (AMD EPYC, Intel Xeon)."]}